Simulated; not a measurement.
{"material": "amorphous Fe₆₄B₂₃Mo₁₃", "nominal_atomic_percent": {"B": 23.0, "Fe": 64.0, "Mo": 13.0}, "how_its_cells_were_made": "The learned potential PET-OMat-S 1.0 cooled 4 melts of about 100 atoms (starting temperature 2700 to 3000 K) at 76 to 83 K/ps, with its pressure corrected to DFT's, to 45% of their starting temperature, and then to 300 K in a few ps. VASP, in r²SCAN at one k-point, with collinear spin from a ferromagnetic start, then relaxed each glass's atoms and volume at 0 K. So fast a quench leaves more disorder than a real glass has, and the composition may really crystallise or unmix.", "cell": "Number 1 of 4. One cell's values scatter about the glass's.", "atoms_in_the_cell": {"B": 22, "Fe": 62, "Mo": 13}, "structure": {"method": "A learned potential's quench, relaxed in r²SCAN by VASP.", "cubic_cell_side_angstrom": 10.197, "positions_angstrom": {"B": [[8.91, 0.17, 2.34], [7.96, 6.84, 8.13], [2.3, 9.64, 2.16], [4.96, 6.21, 9.75], [3.06, 8.32, 1.27], [6.05, 7.42, 5.92], [5.13, 7.17, 4.51], [6.41, 4.24, 5.0], [1.31, 8.69, 8.69], [0.18, 5.28, 0.56], [1.51, 5.21, 3.2], [6.42, 10.01, 0.27], [0.8, 2.02, 3.46], [9.1, 1.61, 7.56], [7.59, 5.48, 2.57], [5.65, 1.73, 8.04], [5.86, 8.96, 6.88], [1.09, 3.43, 5.96], [4.88, 0.42, 3.54], [1.54, 9.15, 5.42], [1.51, 1.73, 9.62], [2.81, 5.98, 6.08]], "Fe": [[5.65, 3.03, 6.43], [3.9, 8.06, 6.2], [9.35, 8.4, 2.44], [2.12, 3.48, 4.22], [9.6, 6.45, 6.9], [6.58, 1.48, 4.25], [6.77, 9.81, 2.44], [9.54, 2.27, 9.64], [9.97, 3.84, 4.1], [5.08, 8.3, 0.21], [9.19, 7.0, 0.44], [5.64, 7.08, 7.95], [7.9, 2.89, 5.65], [7.26, 5.18, 7.04], [1.04, 3.78, 9.6], [4.59, 8.32, 2.96], [2.41, 9.91, 7.38], [1.56, 7.58, 6.83], [7.89, 8.14, 6.45], [3.4, 1.97, 8.24], [2.64, 10.19, 10.08], [3.51, 6.05, 7.88], [3.13, 2.36, 0.49], [5.03, 5.55, 5.91], [9.98, 9.78, 6.64], [9.91, 1.74, 5.48], [3.21, 3.77, 6.4], [4.18, 6.53, 1.49], [1.02, 2.07, 7.57], [8.98, 1.9, 3.26], [8.44, 9.89, 4.46], [2.09, 1.37, 5.51], [7.03, 5.78, 9.53], [0.96, 8.57, 0.62], [3.2, 9.68, 4.36], [0.57, 0.9, 1.38], [4.54, 0.04, 1.37], [5.34, 1.76, 10.06], [9.52, 3.79, 7.05], [7.65, 0.72, 9.0], [7.28, 3.58, 3.19], [5.9, 9.25, 4.81], [7.1, 8.65, 8.84], [8.6, 4.28, 1.04], [9.95, 7.85, 4.85], [0.98, 5.58, 5.18], [1.74, 6.24, 1.38], [3.37, 5.97, 4.14], [9.26, 5.24, 8.95], [8.62, 9.57, 0.48], [0.24, 0.2, 9.02], [0.85, 3.55, 1.81], [3.16, 7.9, 9.2], [1.11, 6.59, 9.2], [0.62, 10.11, 3.71], [4.97, 9.91, 8.55], [1.38, 4.92, 7.49], [9.75, 5.92, 2.68], [5.68, 5.46, 3.44], [5.32, 2.13, 2.29], [9.46, 8.24, 8.61], [4.59, 3.27, 4.33]], "Mo": [[5.86, 4.3, 0.96], [2.86, 1.51, 2.87], [3.48, 4.25, 2.27], [7.39, 7.52, 3.81], [1.79, 7.7, 3.34], [4.61, 0.81, 6.09], [5.09, 4.13, 8.54], [6.86, 7.13, 1.35], [7.58, 1.82, 1.17], [8.31, 5.48, 4.85], [7.39, 3.17, 8.79], [3.15, 4.9, 10.01], [7.21, 0.61, 6.67]]}}, "density": {"method": "The volume that VASP's r²SCAN gave after the learned potential's quench.", "known_error": "Against 31 measured amorphous metals it was 3% high on average, and its root-mean-square error in a change was 9%.", "g_per_cm3": 7.75}}